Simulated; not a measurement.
{"formula": "SrZrO3", "space_group": "Pnma", "property": "an insulator's quasiparticle gap, as photoemission measures it", "method": {"name": "G₀W₀, starting from the crystal as relaxed in r²SCAN", "program": "dft", "settings": {"start": "HSE06"}, "as_run": ["G₀W₀ from HSE06, by the DFT code, on the structure that r²SCAN relaxed in the DFT code, with the screening's full dependence on frequency and without spin–orbit coupling or phonons."], "by_quantity": ["band gap, least direct gap: G₀W₀ from HSE06"], "in_general": "One step of many-body perturbation theory corrects a starting functional's band edges for screened exchange and correlation. Excitons, phonons and spin–orbit coupling, which usually lower absorption edges, are left out. Started from r²SCAN it averaged 0.1 eV above 24 simple solids' measured gaps, and started from HSE06 0.3, scattering by 0.2. From r²SCAN, shallow filled d levels left gaps too narrow, by 1.4 eV in CuCl and 0.5 in ZnO, probably partly because our basis is incomplete. The DFT code calculates the quasiparticle levels. Our own scripts extrapolate them in plane waves and k-points, interpolate the corrections onto the crystal's denser bands, and for heavy atoms may estimate spin–orbit coupling from its effect in r²SCAN."}, "notes": ["G₀W₀ from HSE06, by the DFT code, on the structure that r²SCAN relaxed in the DFT code, with the screening's full dependence on frequency and without spin–orbit coupling or phonons."], "caution": "Some of these results are doubtful; see the notes after them.", "structure": {"cell": {"a": 5.839, "b": 8.209, "c": 5.794}, "sites": [["Sr", "4c", 0.0303, 0.25, 0.4933], ["Zr", "4a", 0, 0, 0], ["O", "4c", 0.4814, 0.25, 0.5744], ["O", "8d", 0.2147, 0.5393, 0.7145]], "relaxed_in": "r²SCAN", "starting_structure": "a measured one from the Crystallography Open Database"}, "values": {"band_gap_by_G₀W₀_from_HSE06_in_eV": 6.31, "least_direct_gap_by_G₀W₀_from_HSE06_in_eV": 6.36, "excess_of_the_least_direct_gap_over_the_band_gap_by_G₀W₀_from_HSE06_in_eV": 0.05}, "notes_on_the_results": {"notes": ["Band gap by G₀W₀: 6.31 eV, indirect, from the zone-boundary point k = (0.5, 0, 0.5) to Γ. The least direct gap is 6.36 eV, at Γ. Other k-points, in another valley or along a flat band, lie so near an edge in energy that whether the gap is direct is too close to tell. Taken at face value, the valence band is 0.03 eV lower at a point near k = (0, 0.08, 0.12) than at the zone-boundary point k = (0.5, 0, 0.5). In r²SCAN the valence-band top is at a point near k = (0, 0.08, 0.12), where G₀W₀'s band is too near its own top to tell which is higher. Here k is in the reciprocal axes of the conventional cell.", "In HSE06, G₀W₀'s two edge states lie 5.31 eV apart. With bare exact exchange in place of HSE06's exchange and correlation they would lie 14.6 eV apart, so screening takes back 8.3 eV. The quasiparticles' weights Z are 0.79 at the top and 0.84 at the bottom.", "Convergence: 27 k-points, with the screening and the empty bands cut off at 100 eV, give an unconverged 5.94 eV. Extrapolating the mesh, from 8 and 27 points, changes that by 0.00 eV. Extrapolating the basis, by runs with harder PAW files and cutoffs of up to 260 eV on a coarser mesh, from r²SCAN, and by a remainder that is fitted to higher cutoffs in small cells, changes it by +0.36 eV. An edge lies between the mesh's points, where the correction is interpolated. The numerical error is about ±0.08 eV, mostly from the basis.", "Spin–orbit coupling changes r²SCAN's gap by under 0.02 eV."], "on_the_method": {"caveats": ["An edge lies between the mesh's points, where the correction is interpolated. The numerical error is about ±0.08 eV, mostly from the basis."], "uncertainty_of_the_calculation": {"band gap": "0.08 eV"}}}, "run_times": {"this_calculation": ["G₀W₀@HSE06 quasiparticle energies with their ground state (20 atoms, 8 k-points, 711 bands, 100 eV screening cutoff): 66 s on 4 vCPUs (AMD EPYC).", "G₀W₀@HSE06 quasiparticle energies with their ground state (20 atoms, 3×3×3 k-mesh, 711 bands, 100 eV screening cutoff): 48 s on 16 vCPUs (AMD EPYC).", "G₀W₀@r²SCAN quasiparticle energies with their ground state, 3 runs (20 atoms, 2 k-points): from 10 s (711 bands, 100 eV screening cutoff) to 35 s (1,417 bands, 165 eV screening cutoff) on 4 vCPUs (AMD EPYC), summing to 64 s.", "G₀W₀@r²SCAN quasiparticle energies with their ground state (20 atoms, 2 k-points, 2,724 bands, 260 eV screening cutoff): 66 s on 16 vCPUs (AMD EPYC).", "r²SCAN single point with band energies, 2 runs (20 atoms, 36 k-points): 7 s (bands at 8 k-points) and 9 s (bands at 2 k-points) on 4 vCPUs.", "r²SCAN+SOC single point with band energies (20 atoms, 36 k-points, with a search for the band edges over many further k-points): 16 s on 16 vCPUs (AMD EPYC).", "Together these used 44 vCPU-minutes."]}}